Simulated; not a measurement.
{"formula": "Bi2Te7Cl8", "space_group": "P-1", "property": "relaxed structure and formation energy", "method": {"name": "r²SCAN+rVV10", "program": "dft", "known_error": "On crystals of molecules or chains in our tests, it missed measured formation enthalpies by 0.07 eV per atom and volumes by 3% on average. Its competing phases and elements may have used any of our builds. Put on one zero, their energies agreed within 0.13 meV per atom in nine of ten, but about one magnetic run in fifty ended in another state."}, "notes": ["A learned potential took the relaxation's first steps, and DFT finished it. No distortion of lower symmetry was looked for, except any that an order of spins or orbitals brings, so the crystal may be unstable against one.", "The values with spin–orbit coupling rest on a further run, with no atom moved. All the others leave it out. In our tests on four compounds of Pb, formation energies lay 0.12 eV per atom below measured enthalpies on average without the coupling, and 0.03 below with it.", "The hull is built from a list of measured and predicted phases of these elements, in the same method. Most of those were relaxed by a learned potential and then loosely by DFT, which in a few left the potential's cell as it was.", "Without spin–orbit coupling, which lowers free atoms of Tl, Pb, Bi and Po, the cohesive energy is too high.", "A label such as Bi1 counts that element's sites, in the structure's order.", "The formation energy is relative to rhombohedral Bi, trigonal Te and Cl₂ molecules."], "caution": "Some of these results are doubtful; see the notes after them.", "structure": {"cell": {"a": 5.465, "b": 13.225, "c": 14.913, "alpha": 102.71, "beta": 95.05, "gamma": 96.7}, "sites": [["Bi", "2i", 0.0849, 0.4078, 0.1108], ["Bi", "2i", 0.199, 0.7404, 0.2245], ["Te", "2i", 0.0587, 0.651, 0.5462], ["Te", "2i", 0.1688, 0.9616, 0.6512], ["Te", "2i", 0.1835, 0.0158, 0.9332], ["Te", "2i", 0.2266, 0.159, 0.4676], ["Te", "2i", 0.3589, 0.4911, 0.5723], ["Te", "2i", 0.4452, 0.8514, 0.9379], ["Te", "2i", 0.4695, 0.8112, 0.6691], ["Cl", "2i", -0.0005, 0.759, 0.8086], ["Cl", "2i", 0.096, 0.5483, 0.2801], ["Cl", "2i", 0.1572, 0.2638, 0.9602], ["Cl", "2i", 0.2064, 0.8506, 0.3911], ["Cl", "2i", 0.284, 0.5781, 0.0559], ["Cl", "2i", 0.3497, 0.9212, 0.1883], ["Cl", "2i", 0.351, 0.2764, 0.729], ["Cl", "2i", 0.465, 0.6001, 0.8291]], "relaxed_in": "r²SCAN+rVV10", "before_relaxation": {"source": "a measured one from the Crystallography Open Database", "space_group": "P-1", "cell": {"a": 5.472, "b": 13.211, "c": 14.901, "alpha": 102.09, "beta": 95.05, "gamma": 96.69}, "sites": [["Bi", "2i", 0.0969, 0.4087, 0.1134], ["Bi", "2i", 0.2092, 0.7423, 0.2273], ["Te", "2i", 0.0614, 0.6495, 0.5473], ["Te", "2i", 0.1663, 0.96, 0.6502], ["Te", "2i", 0.1819, 0.0167, 0.9344], ["Te", "2i", 0.2307, 0.1591, 0.4652], ["Te", "2i", 0.3589, 0.4902, 0.5718], ["Te", "2i", 0.445, 0.8526, 0.938], ["Te", "2i", 0.4672, 0.8102, 0.6704], ["Cl", "2i", 0.0015, 0.763, 0.8075], ["Cl", "2i", 0.0966, 0.5491, 0.283], ["Cl", "2i", 0.1577, 0.2661, 0.9648], ["Cl", "2i", 0.2099, 0.8484, 0.3907], ["Cl", "2i", 0.2841, 0.5756, 0.0566], ["Cl", "2i", 0.3497, 0.9211, 0.1881], ["Cl", "2i", 0.3511, 0.2754, 0.7287], ["Cl", "2i", 0.4674, 0.6016, 0.8256]]}}, "values": {"formation_energy_eV_per_atom": -0.707, "energy_above_hull_meV_per_atom": 0, "cohesive_energy_eV_per_atom": 2.66, "band_gap_eV": 0.72, "gap_is_direct": true, "least_direct_gap_eV": 0.72, "density_g_per_cm3": 5.11, "volume_Å3_per_atom": 30.5, "magnetic_order": "none", "formation_energy_with_spin_orbit_eV_per_atom": -0.658, "band_gap_with_spin_orbit_eV": 0.65, "least_direct_gap_with_spin_orbit_eV": 0.65, "dimensions_of_bonding": 1, "is_polar": false, "nearest_neighbours_Å": {"Bi–Cl": 2.54, "Te–Te": 2.75}, "neighbours": {"Bi1": "7 Cl (5 at 2.57 to 2.78 and 2 at 3.11 to 3.21 Å)", "Bi2": "7 Cl at 2.54 to 3.22 Å", "Te1": "4 Te at 2.89 to 3.14 Å", "Te2": "2 Te at 2.76 and 2.77 Å (101° apart)", "Te3, Te5 and Te7": "3 Te at 2.75 to 3.06 Å", "Te4": "3 Te (1 at 2.76, 1 at 2.80 and 1 at 3.14 Å, the nearest two 97° apart)", "Te6": "2 Te at 2.75 and 2.81 Å and 1 Cl at 2.93 Å", "Cl1": "1 Bi at 2.75 Å and 1 Te at 2.93 Å (Bi–Cl–Te 93°)", "Cl2": "2 Bi at 2.78 and 2.85 Å (100° apart)", "Cl3": "2 Bi at 2.70 and 3.22 Å (115° apart)", "Cl4 and Cl6": "1 Bi at 2.58 to 2.62 Å", "Cl5": "3 Bi (1 at 2.71, 1 at 3.03 and 1 at 3.11 Å)", "Cl7 and Cl8": "2 Bi (1 at 2.54 to 2.57 and 1 at 3.14 to 3.21 Å) (142 to 148° apart)"}, "lowest_mixture_of_other_formulas": [{"formula": "BiCl3", "space_group": "Cmc2_1", "share_of_atoms": 0.471, "formation_energy_eV_per_atom": -1.23, "structure_is_from": "our own calculations"}, {"formula": "Te3Cl2", "space_group": "P2_1/c", "share_of_atoms": 0.294, "formation_energy_eV_per_atom": -0.421, "structure_is_from": "the Materials Project"}, {"formula": "Te", "share_of_atoms": 0.235}], "energy_above_that_mixture_meV_per_atom": -4}, "measured": ["Measured at an unlisted temperature: a = 5.472 Å, b = 13.211 Å, c = 14.901 Å, α = 102.09°, β = 95.05° and γ = 96.69° (Beck et al., Zeitschrift für anorganische und allgemeine Chemie 628, 2542, 2002; COD 1535007). The relaxed volume is 0.2% smaller. In the measured cell, the relaxed fractional coordinates put every atom within 0.08 Å of its measured place.", "Measured: volume 30.56 Å³/atom (diffraction)."], "notes_on_the_results": {"notes": ["Through its 7 Cl, Bi1 shares edges with 3 Bi, and corners with 2 Bi. Through its 7 Cl, Bi2 shares edges with 2 Bi, and corners with 2 Bi. That count leaves out Te.", "The strongest bonds, judged by their lengths, form chains and separate Bi₄Cl₁₆ groups, and the shortest contact between those is Te–Cl at 2.93 Å.", "No other structure of this formula was found to lie lower.", "The relaxed crystal is itself among the listed phases, one from the Materials Project, and the Materials Project or the COD lists a sample in its space group.", "No moments survive from a start with parallel spins.", "The band gap is direct, at the zone-boundary point k = (0.5, −0.5, 0). The conduction bands are as low at the zone-boundary point k = (0.5, 0, 0), to within 0.01 eV. Here k is in the reciprocal axes of the conventional cell.", "Spin–orbit coupling changes the gap by at most a third, and on average narrows the direct gaps by under a third of the least one, so the bands are taken not to be inverted by it. Its band edges weren't searched for again with spin–orbit coupling, so its gap with that may be too wide.", "Spin–orbit coupling narrows the gap in r²SCAN+rVV10 little, if at all. In our tests on such compounds of Pb, Bi or Po, that gap was typically 20 to 30% narrower than HSE06's, which may itself be too wide."]}, "run_times": {"relaxation_and_ground_state": ["The learned potential PET-MAD, first guess at the structure, which DFT may not use (34 atoms): 10 s on 4 vCPUs (AMD EPYC).", "r²SCAN+rVV10 single point, 2 runs (34 atoms): 13 s (16 k-points) and 20 s (12 k-points, spin-polarised) on 16 vCPUs (AMD EPYC).", "r²SCAN+rVV10 relaxation, 2 runs (34 atoms): 35 s (48 k-points, 2 steps) and 49 s (20 k-points, 10 steps) on 16 vCPUs (AMD EPYC).", "r²SCAN+rVV10 single point with band energies, 2 runs (34 atoms, 24 k-points): 22 s (bands at 14 k-points) and 60 s (bands at 90 k-points) on 16 vCPUs (AMD EPYC).", "r²SCAN+rVV10+SOC single point with band energies (34 atoms, 16 k-points, bands at 10 k-points): 65 s on 16 vCPUs (AMD EPYC).", "Together these used 71 vCPU-minutes."]}}